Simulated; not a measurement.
{"formula": "Mg2Mn3AlS8", "space_group": "C2/m", "property": "plasma frequency and Fermi velocity", "method": {"name": "r²SCAN", "program": "The DFT code and BoltzTraP2 26.3.1", "known_error": "In our tests on 28 metals, its plasma frequencies missed the measured ones by 13% in the median and were mostly too high, most of all in the magnets Fe and FeSn, at 1.7 and 2.6 times the measured."}, "notes": ["BoltzTraP2 interpolated the bands from 1550 irreducible k-points. The sums over the Fermi surface are at 300 K, without spin–orbit coupling. The plasma frequency is Drude's, unscreened. All electrons are taken to have one mean free path λ, which isn't calculated. Correlations that make electrons heavier are left out.", "These are the figures of the magnetic order that is given, and can change much with that order.", "The remaining notes are on the crystal's structure and ground state.", "Without a U, r²SCAN can turn an insulating sulfide or selenide with moments into a metal, as r²SCAN did GaV₄S₈ in our tests, though most such metals had no gap in HSE06 either.", "r²SCAN can give a metal moments that are too large, or that the real one lacks, and can choose the wrong order."], "caution": "The crystal's structure or ground state is in some doubt; see the notes after the results.", "values": {"plasma_frequency_eV": 1.62, "rms_fermi_velocity_1e5_m_per_s": 3.15, "resistivity_times_mean_free_path_1e-16_ohm_m2": 62.4, "lowest_plasma_frequency_eV": 1.43, "highest_plasma_frequency_eV": 1.89, "resistivity_times_mean_free_path_along_best_axis_1e-16_ohm_m2": 43.6, "resistivity_times_mean_free_path_along_worst_axis_1e-16_ohm_m2": 85.1, "spin_polarisation_of_current_percent": 45}, "structure": {"cell": {"a": 12.25, "b": 7.412, "c": 7.412, "beta": 126.94}, "sites": [["Mg", "4i", 0.3761, 0, 0.1254], ["Mn", "2a", 0, 0, 0], ["Mn", "4f", 0.25, 0.25, 0.5], ["Al", "2c", 0, 0, 0.5], ["S", "4i", 0.2393, 0, 0.2616], ["S", "4i", 0.2436, 0, 0.7175], ["S", "8j", 0.0085, 0.2229, 0.2663]], "relaxed_in": "r²SCAN", "starting_structure": "a calculated one from the Materials Project"}, "ground_state": {"method": "r²SCAN", "program": "dft", "energy_above_hull_meV_per_atom": 53, "magnetic_order": "ferrimagnetic", "kind_of_order_is_decided_in_this_method": false}, "notes_on_the_results": {"notes": ["The plasma frequency is 1.89 eV along b, 1.51 at 23° from the normal to the ab plane and 1.43 at 3° from [10−1], with a root mean square of 1.62.", "The resistivity times λ is 43.6 × 10⁻¹⁶ Ω m² along b, 74.6 normal to the ab plane and 85.1 along a, with a harmonic mean of 62.4.", "The mean plasma frequency is 1.38 eV for the majority spin and 0.85 eV for the minority spin, which add in squares. In these sums the two spins have 0.13 and 0.06 states per eV and atom, with root-mean-square velocities of 3.27 and 2.88 × 10⁵ m/s. With one relaxation time, the current's spin polarisation is 45%, in favour of the majority spin.", "The remaining notes are on the crystal's structure and ground state.", "The crystal's relaxation began in space group R-3m with 14 atoms in the primitive cell, and didn't keep that symmetry.", "The magnetic order is undecided, since the lowest states are too close to rank with confidence.", "Against the structure on which the magnetic orders were first compared, the lowest one's relaxation strains the crystal by up to 4.7% and shifts atoms by up to 0.09 Å."]}, "run_times": {"this_property": ["r²SCAN single point with band energies, 9 runs (14 atoms, 7×7×7 k-mesh, spin-polarised): from 33 s (bands at 86 k-points) to 70 s (bands at 517 k-points) on 16 vCPUs (AMD EPYC), summing to 7.4 min.", "BoltzTraP2, band interpolation and Boltzmann transport, 4 runs (14 atoms, 6 bands): from 3 s (205 irreducible k-points) to 10 s (1,550 irreducible k-points) on 4 vCPUs (Intel Xeon), summing to 21 s.", "Together these used 2.0 vCPU-hours."]}}